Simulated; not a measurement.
{"material": "amorphous Al₆₇Si₁₇La₁₆ oxide", "nominal_atomic_percent": {"Al": 25.92, "La": 6.19, "O": 61.32, "Si": 6.58}, "how_its_cells_were_made": "The learned potential PET-MAD-S 1.6 cooled 6 melts of about 100 atoms (starting temperature 3200 to 3800 K) at 71 to 83 K/ps, with its pressure corrected to DFT's, to 45% of their starting temperature, and then to 300 K in a few ps. VASP, in r²SCAN+rVV10 without spin, then relaxed each glass's atoms and volume at 0 K. Springs kept the hot anions from pairing. So fast a quench leaves more disorder than a real glass has, and the composition may really crystallise or unmix.", "cell": "Number 6 of 6. One cell's values scatter about the glass's.", "atoms_in_the_cell": {"Al": 26, "La": 6, "O": 60, "Si": 6}, "structure": {"method": "A learned potential's quench, last relaxed in r²SCAN+rVV10 by our DFT code.", "cubic_cell_side_angstrom": 10.746, "positions_angstrom": {"Al": [[0.93, 8.85, 5.32], [9.2, 5.21, 1.32], [3.81, 3.68, 6.36], [2.91, 6.05, 4.14], [3.85, 6.12, 0.95], [7.21, 5.81, 5.66], [7.57, 10.28, 0.79], [7.78, 1.41, 4.38], [5.25, 8.94, 1.02], [2.07, 0.74, 6.64], [0.93, 6.2, 10.44], [9.66, 0.45, 6.06], [0.62, 7.22, 3.03], [9.75, 10.0, 2.97], [5.05, 10.1, 7.63], [6.76, 4.57, 10.74], [1.15, 2.61, 5.12], [5.25, 5.4, 8.66], [10.5, 4.63, 3.54], [2.99, 0.17, 9.54], [2.9, 1.37, 2.87], [8.21, 2.62, 1.5], [5.12, 1.64, 0.59], [8.97, 8.12, 6.53], [3.31, 7.99, 9.4], [10.13, 3.68, 9.48]], "La": [[5.22, 3.86, 3.31], [2.55, 3.51, 9.87], [10.45, 0.36, 9.98], [3.94, 9.25, 4.39], [7.37, 7.39, 2.93], [8.33, 7.42, 9.72]], "O": [[3.93, 9.57, 8.89], [6.44, 0.52, 5.13], [7.29, 2.41, 3.07], [8.32, 4.69, 6.22], [5.27, 2.85, 5.75], [0.42, 1.3, 6.05], [6.42, 2.93, 0.65], [8.21, 9.99, 9.9], [6.54, 5.47, 4.11], [1.49, 8.17, 6.9], [3.89, 2.28, 1.71], [4.89, 5.12, 10.58], [5.75, 10.72, 0.85], [2.04, 10.23, 5.38], [2.69, 10.36, 2.44], [6.78, 8.37, 0.43], [9.16, 0.31, 4.24], [6.93, 5.42, 9.2], [1.59, 2.29, 3.5], [9.03, 0.42, 7.75], [0.62, 4.9, 9.32], [9.73, 6.17, 2.88], [4.09, 4.23, 8.01], [7.81, 8.77, 7.71], [10.08, 9.42, 6.12], [1.28, 5.51, 3.44], [10.55, 3.82, 5.18], [8.62, 2.11, 5.78], [4.02, 1.5, 9.95], [5.24, 8.73, 6.6], [3.97, 6.97, 5.4], [8.55, 1.05, 0.89], [1.83, 0.59, 8.35], [8.33, 9.44, 2.16], [10.56, 8.66, 3.79], [5.93, 6.04, 6.88], [0.49, 2.48, 10.2], [1.66, 7.36, 9.28], [9.96, 7.03, 7.57], [9.78, 3.24, 7.84], [2.31, 5.49, 0.46], [4.01, 7.82, 0.28], [9.57, 3.72, 2.31], [3.41, 4.53, 4.91], [4.17, 1.14, 4.09], [4.0, 5.9, 2.66], [10.47, 8.91, 9.13], [4.25, 6.95, 8.3], [2.0, 7.71, 4.2], [2.03, 10.06, 10.71], [1.35, 8.02, 1.57], [2.49, 2.51, 6.32], [5.3, 8.59, 2.71], [7.45, 5.61, 1.27], [0.17, 10.42, 1.69], [4.19, 0.49, 6.59], [8.76, 3.9, 10.7], [6.39, 0.18, 8.27], [10.04, 6.4, 0.3], [7.99, 7.35, 5.33]], "Si": [[9.3, 3.48, 6.35], [0.5, 7.92, 8.12], [5.06, 1.29, 5.43], [7.84, 10.28, 8.34], [1.58, 9.63, 1.48], [4.79, 7.19, 6.72]]}}, "density": {"method": "The volume that VASP's r²SCAN+rVV10 gave after the learned potential's quench.", "known_error": "It was 4% from the measured density (root mean square) in 45 oxide glasses and dense films.", "g_per_cm3": 3.56}, "thermal_conductivity": {"method": "Calculated by the harmonic theory of Allen and Feldman, in r²SCAN+rVV10 without spin, by our plane-wave PAW DFT code. That relaxed the cell's atoms again at its volume, to 0.003 eV/Å, and found its force constants by perturbation theory, at 500 eV and Γ. They were interpolated to 4×4×4 wavevectors, with the long-ranged forces of the Born charges. A mode's diffusivity sums its couplings to the others by the heat flux, and we gave that sum's delta function a Gaussian's standard deviation of 1.4 meV, which is four spacings of the lower half of the modes. The modes have Bose–Einstein statistics, and the structure is frozen at every temperature. Anharmonicity, the long free paths of sound waves, any electrons' heat and a film's interfaces are left out.", "known_error": "It usually reads low, and it failed its check on films. For about 55 bulk oxide glasses at room temperature, it gave a median 0.8 of the measured value, and 0.65 to 1.1 for eight in ten. About a quarter of those were measured as diffusivities, which we multiplied by our own heat capacities. For 19 oxide and nitride films the median was 0.8 too, but that range was 0.5 to 1.6, and it predicted the changes between one laboratory's films no better than assuming none. In–Zn and In–Ga–Zn oxides read 0.45 to 0.75, and no oxide of Hf or Zr could be checked. Other temperatures are nearly unchecked, and the cold values can be much lower still, as Si₃N₄'s was at 100 K.", "at_300_k_w_per_m_k": 1.01, "along_x_y_and_z_at_300_k_w_per_m_k": [0.996, 0.974, 1.06], "by_temperature_w_per_m_k": {"100 K": 0.421, "150 K": 0.64, "200 K": 0.804, "250 K": 0.923, "300 K": 1.01, "400 K": 1.12, "500 K": 1.19, "600 K": 1.23}}, "dielectric_response": {"method": "Perturbation theory in r²SCAN+rVV10 by our DFT code, on a shifted 2×2×2 mesh, with the ions' part from the harmonic modes at Γ. One soft mode can dominate that part in a cell.", "known_error": "These weren't themselves checked against measurements. In 356 oxide cells both constants were a median 2% above those of a method in VASP, whose static constant erred by about 25% against measured oxides. That one was 1.6 to 1.8 times too high for five of nine films with much La or Zr, and only 0.4 to 0.6 of the four highest measured constants, those of Nb₂O₅, SrTa₂O₆, LaLuO₃ and a bismuth borate.", "electronic_dielectric_constant": 2.88, "static_dielectric_constant": 8.87, "mean_born_charges_e": {"Al": 2.71, "La": 3.92, "O": -1.88, "Si": 3.1}}, "run_times": ["r²SCAN+rVV10 relaxation, perturbation theory with a field and Allen–Feldman sums in our DFT code (98 atoms): 415 s on 16 vCPUs (AMD EPYC)."]}